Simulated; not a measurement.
{"formula": "YMo2Ge2C", "space_group": "P4/mmm", "property": "orbital make-up of the electronic states", "method": {"name": "r²SCAN, with Löwdin's projections of the states", "program": "our DFT code", "known_error": "In our tests on 61 crystals, our DFT code and VASP agreed within 0.05 eV on a centre and 1 point on a share nine times in ten, but another choice of orbitals often changes a share by 10 to 60% of itself, and typically moves a centre by 0.1 eV, or by 0.3 for an early metal's d and 0.7 for a metal's p."}, "notes": ["Our DFT code projects the states on free atoms' orbitals, made orthogonal by Löwdin's method, and our own script averages over energy, so counts and shares are approximate.", "A shell's centre is the mean energy of the middle 80% of its filled states, over all its element's atoms, and its marks are the means around their 10% and 90% points. Its count includes its share of the bonds, so a formally empty shell has one too.", "Energies are from the Fermi level, and states are counted down to −17 eV. A shell may have gaps between its marks, so its centre is a mean and needn't be a level. Weight in a distant band can pull a mark far out, and the centre too.", "Densities of states are of both spins, and are converged to about 5%, except beside narrow peaks and in dips. Those at the Fermi level are averaged over about 0.1 eV, so beside a steep edge they take in its tail.", "The rest of the states lies in shells that aren't named, such as most elements' outer s, or in no orbital, as between the atoms. Most metals' empty p shells aren't projected on, so their neighbours' counts and shares take in part of that weight.", "The d shell of Y is wide enough to take in part of the neighbours' states, so its weight in the filled states and at the Fermi level can be too high."], "structure": {"cell": {"a": 4.22, "c": 5.473}, "sites": [["Y", "1a", 0, 0, 0], ["Mo", "2e", 0, 0.5, 0.5], ["Ge", "2h", 0.5, 0.5, 0.2186], ["C", "1b", 0, 0, 0.5]], "relaxed_in": "r²SCAN", "starting_structure": "a calculated one from the Alexandria database"}, "values": {"filled_shells": {"Y 4d": {"electrons_per_atom": 2.0, "centre_eV": -3.16, "lower_mark_eV": null, "upper_mark_eV": -0.6}, "Mo 4d": {"electrons_per_atom": 5.3, "centre_eV": -3.04, "lower_mark_eV": -7.3, "upper_mark_eV": -0.6}, "Ge 4s": {"electrons_per_atom": 1.3, "centre_eV": -9.7, "lower_mark_eV": -11.2, "upper_mark_eV": -5.8}, "Ge 4p": {"electrons_per_atom": 2.8, "centre_eV": -3.75, "lower_mark_eV": -7.2, "upper_mark_eV": -1.5}, "C 2p": {"electrons_per_atom": 3.1, "centre_eV": -4.34, "lower_mark_eV": -6.0, "upper_mark_eV": -1.8}}, "states_at_the_fermi_level_per_eV_per_atom": 0.49, "mean_states_per_eV_per_atom_in_ranges_from_the_fermi_level": {"−1.5 to 0 eV": 0.51, "−0.3 to 0 eV": 0.5, "0 to 0.3 eV": 0.46, "0 to 1.5 eV": 0.53}, "shares_at_the_fermi_level_percent": {"Mo 4d": 62, "Ge 4p": 13, "Y 4d": 12, "C 2p": 7, "Ge 4s": 2, "the rest": 3}, "states_at_the_fermi_level_per_eV_per_atom_of_its_element": {"Y 4d": 0.36, "Mo 4d": 0.92, "Ge 4s": 0.024, "Ge 4p": 0.2, "C 2p": 0.21}}, "ground_state": {"method": "r²SCAN", "program": "our DFT code", "energy_above_hull_meV_per_atom": 79, "magnetic_order": "none"}, "notes_on_the_results": {"notes": ["Part of Y 4d lies far down, among the s bands, which pull its lower mark down to −8.9 eV, so that isn't given as a value.", "Within 1.5 eV of the Fermi level the density of states, per eV and atom and averaged over about 0.1 eV, is highest (1.00) at +0.65 eV. It stays above half of that from +0.48 to +1.08 eV. Within 1.5 eV of the Fermi level it is lowest (0.35) at +1.40 eV."]}, "run_times": {"this_property": ["Our DFT code, r²SCAN single point with density of states (6 atoms, 567 k-points, 3,072-point k-mesh for the density of states): 26 s on 4 vCPUs (AMD EPYC)."]}}